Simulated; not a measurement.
{"formula": "Zr6AgC4", "space_group": "Cmcm", "property": "Bader charges", "method": {"name": "r²SCAN, with Bader's analysis of the density", "program": "our DFT code", "known_error": "In our tests on over 100 crystals, our DFT code's and VASP's mean charges of an element differed by 0.01 e in the median, and by about 0.3 e at most, in perchlorates, where our DFT code's match a calculation with all the electrons."}, "notes": ["Sites are numbered by element in the order of the structure's list, and are given only where an element's atoms differ by 0.05 e or more.", "A Bader charge is not an oxidation state: in a salt it's usually smaller, and in an alloy it also counts how the atoms share the space.", "Our own script averages the atoms' charges, and gives any maximum of the density on a bond between two like atoms of a non-metal or metalloid to those atoms.", "Electrons between the atoms, as in an electride, count as an atom's unless the density has a maximum there."], "structure": {"cell": {"a": 3.38, "b": 11.279, "c": 17.851}, "sites": [["Zr", "4a", 0, 0, 0], ["Zr", "4c", 0, 0.1464, 0.25], ["Zr", "8f", 0, 0.2754, 0.5769], ["Zr", "8f", 0, 0.463, 0.1483], ["Ag", "4c", 0, 0.839, 0.25], ["C", "8f", 0, 0.0892, 0.1217], ["C", "8f", 0, 0.3609, 0.0392]], "relaxed_in": "r²SCAN", "starting_structure": "a calculated one from the Alexandria database"}, "values": {"mean_charges_e": {"Zr": 1.71, "Ag": -1.78, "C": -2.12}, "charges_of_unlike_sites_e": {"Zr1": 1.91, "Zr2": 1.22, "Zr3": 1.9, "Zr4": 1.68}, "mean_basin_volumes_Å3": {"Zr": 13.7, "Ag": 26.9, "C": 15.3}}, "ground_state": {"method": "r²SCAN", "program": "our DFT code", "energy_above_hull_meV_per_atom": 32, "magnetic_order": "none"}, "run_times": {"this_property": ["Our DFT code, r²SCAN single point with Bader charges (22 atoms, 300 k-points): 35 s on 16 vCPUs (Intel Xeon)."]}}